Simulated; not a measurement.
{"formula": "InPS4", "space_group": "I-4", "property": "point defect", "of": {"defect": "Mg on In's site"}, "method": {"name": "DD-RSH-CAM supercell at one k-point, with the atoms held where r²SCAN left them after a search in PBEsol, and corrected for its size", "program": "VASP 6.6.1, with our DFT code for the band gap and the permittivities, and pydefect 0.10.1 for the correction", "known_error": "Four deep acceptors' levels were 0.4 to 1.2 eV deeper than measured."}, "notes": ["Charges from +3 to −1 were calculated, in a supercell of 48 atoms whose images lie 11.5 Å apart. There, at one mean-value k-point, away from Γ, VASP relaxed 19 defect structures with PBEsol, and then, with r²SCAN, the best at each charge that the defect held. A relaxation stops, often at its first step in the second functional, once it is predicted to gain under 4 meV more in the first or 8 meV in the second, and that gain is counted. One that runs out of steps may have up to 50 meV left. The size correction (after Kumagai and Oba) uses a static permittivity of 7.6 to 10.1 by axis.", "The remaining notes are on the crystal's structure and ground state.", "The gap in r²SCAN is typically 20 to 30% too narrow, by our tests."], "caution": "Some of these results are doubtful; see the notes after them.", "structure": {"cell": {"a": 5.757, "c": 9.043}, "sites": [["In", "2a", 0, 0, 0], ["P", "2c", 0, 0.5, 0.25], ["S", "8g", 0.1953, 0.2688, 0.3693]], "relaxed_in": "r²SCAN", "starting_structure": "a measured one from the Crystallography Open Database"}, "values": {"host_band_gap_eV": 4.17, "stable_charges": null, "transition_levels": [{"charges": "+3/+1", "above_valence_band_eV": null, "below_conduction_band_eV": null}, {"charges": "+1/-1", "above_valence_band_eV": 0.95, "below_conduction_band_eV": 3.23}]}, "ground_state": {"method": "r²SCAN", "program": "our DFT code", "energy_above_hull_meV_per_atom": 0, "magnetic_order": "none"}, "notes_on_the_results": {"notes": ["VASP then ran DD-RSH-CAM on five of the defect's structures and on the perfect cell, with the atoms held. Those are the states that were stable in r²SCAN or might become so, and the hybrid hasn't tested any other charge. The valence-band top is the perfect cell's highest level, moved by r²SCAN's step from its k-point to the true top, and the gap of 4.2 eV is DD-RSH-CAM's by our DFT code. DD-RSH-CAM's share of exact exchange falls from 100% at short range to 20% at long range, which is the inverse of the crystal's electronic permittivity, and is half way between at 0.4 Å.", "As the Fermi level rises through the gap, the defect's charge seems to go from +3 to +1, then −1. (+3/+1) isn't settled: at a charge of +2, no state was found that holds its electron, but with a calculated band mass of 0.44 free-electron masses that would be bound too tightly for a hydrogen-like model. Whatever that state's energy, the charges +3 and +1 cross 0.25 eV above the valence-band top and 3.93 eV below the conduction-band bottom. The charge of +1 may not be stable at all, since the state at a charge of +2 may lie lower. (+1/−1) lies 0.95 eV above the valence-band top and 3.23 eV below the conduction-band bottom. It takes more than one electron at once (negative U), and there the charge 0 lies 0.19 eV higher.", "Counting from the valence-band top, the study from r²SCAN's energies, in HSE06's gap of 3.5 eV, has (+1/0) unsettled at 0.24 eV; (0/−1) at 0.73 eV. That puts (0/−1) 2.77 eV below HSE06's conduction-band bottom. That study's energy at a charge of 0 isn't plain r²SCAN's, whose self-interaction tends to spread a carrier. The trapped hole's energy is taken from its orbital, as calculated in the same structure without that carrier.", "At a charge of −1, it has 4 S at 2.46 Å, where In had 4 S at 2.50 Å. At a charge of +1, it has 4 S at 2.42 to 2.72 Å, where In had 4 S at 2.50 Å, and lies 0.5 Å off the site, and one In atom has moved 1.2 Å towards the defect's site, and two S have formed a bond of 2.14 Å. At a charge of +3, it has 4 S at 2.41 to 2.53 Å, where In had 4 S at 2.50 Å (of which 2 S are now 3.66 to 3.78 Å away), and lies 2.3 Å off the site, and one S atom has moved 2.2 Å towards the defect's site, and two S have formed a bond of 2.05 Å.", "With self-interaction taken out, the study in r²SCAN traps a hole 0.73 eV from the valence-band top, at a charge of 0. Methods can differ by half an eV or more on such a carrier, even on one structure.", "At a charge of +3 it has moved so far that it is really an interstitial beside a vacancy. This Mg has no valence electron left to give once the defect's charge is −1, so at +1 and +3 the further holes are on the host's atoms. Only the nearest neighbours are listed, so longer bonds may be left out.", "The remaining notes are on the crystal's structure and ground state.", "Learned potentials relaxed some other structures of this formula and put them higher, and DFT didn't calculate them, so one may still be lower."]}, "run_times": {"this_property": ["Our DFT code, r²SCAN DFPT permittivity and Born charges with their ground state (6 atoms, 5×5×5 k-mesh, further k-points of its own for the field's response): 7 s on 16 vCPUs (Intel Xeon).", "Our DFT code, RPA@r²SCAN dielectric matrix at one q-point with its ground state (6 atoms, 4 k-points, 1,345 empty bands, 150 eV screening cutoff): 21 s on 16 vCPUs (AMD EPYC).", "Our DFT code, DD-RSH-CAM single point (6 atoms, 4×4×4 k-mesh): 11 s on 16 vCPUs (AMD EPYC).", "Our DFT code, DD-RSH-CAM's screened stand-in single point with band energies (6 atoms, 4×4×4 k-mesh, bands at 1 k-point): 23 s on 16 vCPUs (AMD EPYC).", "Our DFT code, r²SCAN single point (6 atoms, 4×4×4 k-mesh): 6 s on 4 vCPUs (AMD EPYC).", "Our DFT code, HSE06 single point with band energies (6 atoms, 4×4×4 k-mesh, bands at 1 k-point): 15 s on 16 vCPUs (AMD EPYC).", "Our DFT code, r²SCAN single point with band energies (6 atoms, 5×5×5 k-mesh, bands at 4 k-points): 7 s on 4 vCPUs (AMD EPYC).", "Our DFT code, r²SCAN DFPT Γ-point phonons, permittivity and Born charges with their ground state (6 atoms, 5×5×5 k-mesh, further k-points of its own for the field's response): 17 s on 16 vCPUs (AMD EPYC).", "pydefect, finite-size charge corrections, 28 runs: 2 to 3 s each on 4 vCPUs, summing to 57 s.", "Its runs, timed or not, include those on the perfect crystal, and the semilocal search for the defect's structures."]}}